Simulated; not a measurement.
{"formula": "CsPt(HF2)F4", "space_group": "C2", "property": "effective masses", "method": {"name": "r²SCAN without spin–orbit coupling or phonons, as the bare bands' conductivity masses, averaged over each edge's carriers at 300 K", "program": "The DFT code and BoltzTraP2 26.3.1"}, "notes": ["A carrier's mass is the harmonic mean over directions.", "The distance to the next band is the least at one k-point, among the states within 0.1 eV of the edge.", "Spin–orbit coupling on its heavy atoms can change the masses markedly.", "Values are capped at 50 mₑ. A heavier mass is only rough, and the interpolation's noise can make it far too light.", "Coordinates of k are in the reciprocal axes of the conventional cell.", "The remaining notes are on the crystal's structure and ground state.", "In our tests on compounds of Rh, Ir, Pd, Pt or Au with oxygen or a halogen, the gap in r²SCAN was typically 30 to 50% narrower than HSE06's, which may itself be too wide.", "With spin–orbit coupling a gap in r²SCAN is usually too narrow, so it needn't be nearer the real one than the gap without."], "caution": "Some of these results are doubtful; see the notes after them.", "values": {"electron_mass_mₑ": 7.5, "electron_masses_by_direction_mₑ": {"along c": 2.8, "along b": 33, "normal to the bc plane": "over 50"}, "electron_density_of_states_mass_mₑ": 9.2, "effective_density_of_conduction_states_at_300_K_per_cm3": 7e+20, "conduction_bottom_at": "zone-boundary point k = (0, 0, 0.5)", "distance_to_the_next_conduction_band_eV": 0.47, "hole_mass_mₑ": 17, "hole_masses_by_direction_mₑ": {"at 20° from c": 11, "at 9° from [101]": 19, "along b": 27}, "hole_density_of_states_mass_mₑ": 19, "effective_density_of_valence_states_at_300_K_per_cm3": 2.1e+21, "valence_top_at": "zone-boundary point k = (0, 1, 0)", "distance_to_the_next_valence_band_eV": 0.02}, "structure": {"cell": {"a": 8.023, "b": 8.537, "c": 4.82, "beta": 115.46}, "sites": [["Cs", "2a", 0, 0, 0], ["Pt", "2a", 0, 0.4846, 0], ["H", "2b", 0, 0.6408, 0.5], ["F", "4c", 0.0725, 0.6479, 0.7633], ["F", "4c", 0.0776, 0.3288, 0.802], ["F", "4c", 0.2472, 0.4866, 0.3309]], "relaxed_in": "r²SCAN", "starting_structure": "a calculated one from the Alexandria database"}, "ground_state": {"method": "r²SCAN", "program": "dft", "energy_above_hull_meV_per_atom": 32, "magnetic_order": "none"}, "notes_on_the_results": {"notes": ["Electrons, whose edge lies at the zone-boundary point k = (0, 0, 0.5): 2.84 mₑ along c, 32.8 along b and 55 normal to the bc plane, with a harmonic mean of 7.50. Their density-of-states mass, with all bands and valleys, is 9.17 mₑ. At the edge's own wavevector, the next band lies 0.67 eV higher. Among the states within 0.1 eV of the edge, that vertical distance falls to about 0.47 eV.", "HSE06 puts the valence top at zone-boundary point k = (0.5, 0.5, −0.5), so the holes' masses may differ from these.", "The remaining notes are on the crystal's structure and ground state.", "The crystal's relaxation began in space group P1 with 9 atoms in the primitive cell, and ended within 0.03 Å of the higher symmetry of space group C2."], "on_the_method": {"known_error": "We have no test on bands as narrow as its electrons' and holes', whose masses depend strongly on the functional, and whose real carriers often hop as small polarons."}}, "run_times": {"this_property": ["r²SCAN single point with band energies, 4 runs (9 atoms, 75 k-points): from 6 s (bands at 301 k-points) to 18 s (bands at 320 k-points) on 16 vCPUs, summing to 50 s.", "BoltzTraP2, band interpolation and Boltzmann transport (9 atoms, 5 bands, 451 irreducible k-points): 8 s on 4 vCPUs (AMD EPYC).", "Together these used 14 vCPU-minutes."]}}